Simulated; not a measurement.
{"material": "amorphous Ti₁O₁.₄₅N₀.₃₆ on monolayer WS₂", "family": "amorphous insulators on monolayer channels", "design": {"channel": "WS2", "host": "Ti", "guest": null, "share": 0.3, "nitrogen": 0.2}, "what": "one periodic stack of amorphous Ti₁O₁.₄₅N₀.₃₆ and monolayer WS₂, with two interfaces", "formula": "Ti42W12H8N16O64S24", "method": "A stack is periodic, with one perfect trigonal prismatic sheet of 12 formula units between the two faces of a film of the insulator. The film was melted and quenched alone by the learned potential PET-MAD, with every mass set to 25 u, and four hydrogens on each face, which extra anions balance (two H₂O in an oxide). Restraints kept it within 21 Å, the anions apart, and each hydrogen on an anion near its face. That potential, with D3's dispersion, laid the sheet on the film and set the stack's height. Then r²SCAN+rVV10 relaxed its atoms for up to about eight steps at Γ, and r²SCAN at one other k-point lined up the sheet and the film's middle by the potentials at their atoms. The insulator's edges are medians over 6 cells of the glass alone, which PET-MAD quenched and r²SCAN relaxed. They are from PBE0 with 1/ε∞ of exact exchange, in one snapshot of PET-MAD's zero-point and 300 K vibrations. The sheet is cut from the 2H crystal, as r²SCAN+rVV10 relaxes that. Its edges are the free sheet's in HSE06, each moved as spin–orbit coupling moves r²SCAN's. The code is our DFT code, but for the crystal, the spin–orbit shifts and the glass's ε∞, which are VASP's.", "check_against_measurements": {"summary": "This method failed its check, against 20 barriers for holes by photoemission on MoS₂ and WS₂ of one or more layers. A change of insulator was 1.31 eV off (root mean square), where 0.5 was allowed and predicting no change gives 1.28. The values were 1.0 eV off, and the worst, one each of TiO₂ and ZnO, 2.5 eV. Three changes of channel on silica were 0.95 eV off, against 0.57. Six conduction edges by internal photoemission were from 0.4 eV too low to 1.4 eV too high. These figures are from before hydrogen was tethered to the anions in the melt. The channel's gap, which the barrier for electrons subtracts, is unchecked, as are the density, the permittivity and the bonds.", "properties": {}}, "caveats": ["The barriers rest on the dipoles of the film's faces, which the potential and the assumed amount of hydrogen set, and the standard errors leave that out. The potential feels no long-range field, and nothing keeps a film unpolarised. So a stack's barriers are for the film's middle, between faces whose own can differ by 2 eV. An insulator that is grown on a sheet may meet it quite differently, and its screening of the sheet's gap isn't included.", "A stack has a gap if r²SCAN gives it over 0.3 eV at its one k-point. The others are averaged in, and the mean is unsound if they are the majority.", "By our own rule, a cell is partly crystallised if its cations' strongest Bragg peak is over half a perfect crystal's. Glassy ones have 0.15 to 0.4 of it, and some lie between.", "The hybrid's gaps of these glasses can miss those of real films by about 2 eV either way. Silica's is 9.9 eV against a measured 8.9 (Afanas'ev and Stesmans, 2000).", "The quick quench leaves defects in some films, such as molecules of water, or silicon with under four anions."], "this_stack": {"electron_barrier_ev": -0.107, "hole_barrier_ev": 1.455, "r2scan_gap_at_one_k_point_ev": 1.666}, "mean_of_all_stacks": {"electron_barrier_ev": -0.058, "hole_barrier_ev": 1.405, "percent_with_a_gap": 100.0}, "partly_crystallised": false, "strongest_bragg_peak_of_the_cations": 0.307, "closest_pair_across_without_hydrogen": {"atoms": "S–O", "angstrom": 2.92}, "hydrogens_on_no_anion": 0, "oxygens_with_two_or_more_hydrogens": 0, "quench_ps": 14.4, "structure_from_learned_potential": {"lattice_angstrom": [[10.97, 0.0, 0.0], [-5.485, 9.5, 0.0], [0.0, 0.0, 23.943]], "sites_fractional": [["W", 0.1793, 0.6666, 0.0602], ["S", 0.8443, 0.3337, 0.9936], ["S", 0.8459, 0.3326, 0.124], ["W", 0.3469, 0.9996, 0.0602], ["S", 0.0137, 0.6672, 0.9953], ["S", 0.0112, 0.6658, 0.1253], ["W", 0.1792, 0.1673, 0.0588], ["S", 0.8451, 0.8306, 0.9939], ["S", 0.8445, 0.8339, 0.1241], ["W", 0.3451, 0.4994, 0.0594], ["S", 0.0124, 0.1661, 0.9926], ["S", 0.01, 0.1646, 0.1219], ["W", 0.5114, 0.8327, 0.0592], ["S", 0.1793, 0.501, 0.9943], ["S", 0.1768, 0.4971, 0.1246], ["W", 0.5116, 0.3327, 0.0595], ["S", 0.1804, 0.9998, 0.996], ["S", 0.1783, 0.0008, 0.1247], ["W", 0.6775, 0.6654, 0.0593], ["S", 0.3458, 0.3333, 0.9938], ["S", 0.3439, 0.3325, 0.1246], ["W", 0.844, 0.9983, 0.0578], ["S", 0.5115, 0.6659, 0.9939], ["S", 0.5115, 0.6665, 0.1246], ["W", 0.678, 0.166, 0.0589], ["S", 0.3445, 0.8329, 0.9944], ["S", 0.3461, 0.833, 0.1254], ["W", 0.8451, 0.4996, 0.0594], ["S", 0.5111, 0.166, 0.9941], ["S", 0.5131, 0.1672, 0.125], ["W", 0.0115, 0.8322, 0.0602], ["S", 0.6785, 0.4992, 0.9942], ["S", 0.6787, 0.4998, 0.1247], ["W", 0.0115, 0.3327, 0.0583], ["S", 0.6771, 0.9992, 0.9932], ["S", 0.6797, 0.0001, 0.1238], ["Ti", 0.1654, 0.6328, 0.3363], ["O", 0.1888, 0.6676, 0.5962], ["N", 0.5372, 0.855, 0.8132], ["O", 0.9549, 0.222, 0.668], ["Ti", 0.8839, 0.5502, 0.7136], ["N", 0.193, 0.5503, 0.7111], ["Ti", 0.1858, 0.0057, 0.819], ["N", 0.4977, 0.2762, 0.4536], ["O", 0.9355, 0.4041, 0.4135], ["Ti", 0.934, 0.076, 0.7252], ["O", 0.0391, 0.4805, 0.2979], ["Ti", 0.2137, 0.033, 0.6773], ["O", 0.8674, 0.7546, 0.5809], ["O", 0.2667, 0.5742, 0.3792], ["O", 0.7406, 0.9464, 0.7082], ["Ti", 0.4317, 0.3496, 0.6538], ["N", 0.2856, 0.1465, 0.7562], ["O", 0.2801, 0.2309, 0.5379], ["Ti", 0.309, 0.4139, 0.3578], ["O", 0.5979, 0.0396, 0.3943], ["Ti", 0.2046, 0.8404, 0.4591], ["Ti", 0.5583, 0.3734, 0.3839], ["O", 0.9501, 0.4798, 0.7733], ["O", 0.2023, 0.1885, 0.8507], ["O", 0.9785, 0.0474, 0.5738], ["O", 0.5266, 0.5309, 0.3701], ["O", 0.5238, 0.7368, 0.4233], ["O", 0.8622, 0.1162, 0.4344], ["Ti", 0.6969, 0.8633, 0.7891], ["Ti", 0.0396, 0.3113, 0.3005], ["Ti", 0.1277, 0.5088, 0.5608], ["Ti", 0.8242, 0.2549, 0.6356], ["O", 0.0463, 0.9118, 0.8837], ["O", 0.2669, 0.9112, 0.7045], ["O", 0.0031, 0.7426, 0.4787], ["N", 0.429, 0.8927, 0.6104], ["O", 0.5156, 0.4828, 0.6012], ["O", 0.7666, 0.5663, 0.3993], ["O", 0.8236, 0.493, 0.4991], ["O", 0.8785, 0.0353, 0.7953], ["O", 0.2354, 0.7181, 0.8032], ["O", 0.1061, 0.2615, 0.7502], ["O", 0.216, 0.2205, 0.6489], ["Ti", 0.1399, 0.22, 0.5768], ["O", 0.8217, 0.3863, 0.6769], ["Ti", 0.7754, 0.3272, 0.5288], ["O", 0.7795, 0.5574, 0.7869], ["O", 0.1646, 0.0963, 0.4317], ["Ti", 0.3452, 0.6099, 0.459], ["O", 0.0983, 0.6978, 0.3943], ["Ti", 0.8334, 0.4414, 0.8384], ["O", 0.4893, 0.0453, 0.524], ["O", 0.6626, 0.9309, 0.5007], ["O", 0.3411, 0.7953, 0.48], ["Ti", 0.4774, 0.8426, 0.5408], ["O", 0.9345, 0.9489, 0.4816], ["N", 0.0564, 0.9863, 0.3397], ["O", 0.5917, 0.6773, 0.7492], ["O", 0.6614, 0.2922, 0.8379], ["Ti", 0.5122, 0.1104, 0.4527], ["Ti", 0.6711, 0.6758, 0.4147], ["O", 0.7078, 0.2235, 0.4642], ["O", 0.2023, 0.947, 0.5146], ["O", 0.94, 0.4086, 0.5776], ["O", 0.3281, 0.036, 0.2927], ["O", 0.0446, 0.2564, 0.5101], ["Ti", 0.8655, 0.0721, 0.5168], ["Ti", 0.2894, 0.3074, 0.7841], ["N", 0.2929, 0.4144, 0.4489], ["Ti", 0.4859, 0.1867, 0.796], ["N", 0.0926, 0.2652, 0.3743], ["Ti", 0.0744, 0.3488, 0.4394], ["O", 0.7818, 0.6441, 0.6912], ["Ti", 0.9798, 0.0349, 0.4024], ["O", 0.8838, 0.5931, 0.8832], ["O", 0.2688, 0.7702, 0.2891], ["N", 0.4258, 0.7914, 0.7098], ["O", 0.1849, 0.4063, 0.6038], ["O", 0.6504, 0.2826, 0.5835], ["O", 0.8461, 0.1979, 0.3237], ["O", 0.6181, 0.8093, 0.6016], ["O", 0.6455, 0.098, 0.6527], ["O", 0.655, 0.2933, 0.3542], ["Ti", 0.6652, 0.9251, 0.4215], ["O", 0.1177, 0.93, 0.6151], ["Ti", 0.3958, 0.6204, 0.7473], ["O", 0.5319, 0.0854, 0.754], ["Ti", 0.0121, 0.8826, 0.5349], ["Ti", 0.24, 0.7424, 0.669], ["Ti", 0.5847, 0.6463, 0.5597], ["O", 0.6565, 0.6456, 0.4911], ["O", 0.4855, 0.3881, 0.8031], ["N", 0.3696, 0.443, 0.71], ["Ti", 0.9163, 0.5743, 0.4351], ["N", 0.0326, 0.6902, 0.6766], ["Ti", 0.3136, 0.2554, 0.4612], ["N", 0.0031, 0.4141, 0.8648], ["Ti", 0.1722, 0.3784, 0.6863], ["Ti", 0.9381, 0.7878, 0.6535], ["O", 0.0431, 0.8335, 0.7899], ["Ti", 0.6133, 0.5195, 0.7511], ["Ti", 0.5778, 0.8978, 0.6602], ["O", 0.2446, 0.409, 0.2902], ["O", 0.1443, 0.5323, 0.4835], ["O", 0.3266, 0.9891, 0.411], ["O", 0.0179, 0.2091, 0.2374], ["Ti", 0.2515, 0.0687, 0.3565], ["Ti", 0.9061, 0.7476, 0.8424], ["O", 0.7968, 0.1576, 0.5614], ["O", 0.5727, 0.3765, 0.7016], ["N", 0.3635, 0.2672, 0.3617], ["N", 0.783, 0.8628, 0.3904], ["Ti", 0.4122, 0.8983, 0.7828], ["N", 0.4209, 0.6436, 0.5336], ["O", 0.3959, 0.1521, 0.6385], ["N", 0.3549, 0.0172, 0.8333], ["Ti", 0.1373, 0.536, 0.7967], ["O", 0.7589, 0.7737, 0.8392], ["O", 0.0081, 0.9663, 0.7002], ["O", 0.2905, 0.5019, 0.808], ["Ti", 0.505, 0.0944, 0.6026], ["Ti", 0.7704, 0.231, 0.3819], ["H", 0.1078, 0.2384, 0.2201], ["H", 0.4262, 0.0958, 0.284], ["H", 0.0048, 0.9347, 0.3046], ["H", 0.2982, 0.8711, 0.2875], ["H", 0.0416, 0.4461, 0.9041], ["H", 0.9807, 0.3122, 0.8607], ["H", 0.1493, 0.1934, 0.8817], ["H", 0.065, 0.9306, 0.9232]]}, "structure_after_r2scan": {"lattice_angstrom": [[10.97, 0.0, 0.0], [-5.485, 9.5, 0.0], [0.0, 0.0, 23.943]], "sites_fractional": [["W", 0.1957, 0.6411, 0.0605], ["S", 0.8606, 0.3075, 0.9942], ["S", 0.8626, 0.3071, 0.1253], ["W", 0.3633, 0.9737, 0.0604], ["S", 0.0298, 0.6412, 0.9951], ["S", 0.0284, 0.6407, 0.126], ["W", 0.1959, 0.1416, 0.059], ["S", 0.8604, 0.8048, 0.9944], ["S", 0.8612, 0.8079, 0.1252], ["W", 0.3619, 0.474, 0.0597], ["S", 0.0286, 0.1409, 0.993], ["S", 0.0283, 0.1397, 0.1233], ["W", 0.5286, 0.8073, 0.0597], ["S", 0.1959, 0.4755, 0.9942], ["S", 0.1946, 0.4727, 0.1254], ["W", 0.5282, 0.307, 0.0601], ["S", 0.1974, 0.974, 0.9956], ["S", 0.1956, 0.975, 0.1253], ["W", 0.6943, 0.6398, 0.06], ["S", 0.363, 0.3082, 0.9938], ["S", 0.3611, 0.3071, 0.1253], ["W", 0.8613, 0.9735, 0.0588], ["S", 0.5285, 0.6406, 0.9941], ["S", 0.5279, 0.6404, 0.1254], ["W", 0.6952, 0.1405, 0.0598], ["S", 0.3618, 0.8071, 0.9944], ["S", 0.3628, 0.8073, 0.126], ["W", 0.8618, 0.4742, 0.0601], ["S", 0.5284, 0.1405, 0.9944], ["S", 0.5293, 0.1408, 0.1258], ["W", 0.0282, 0.8069, 0.0603], ["S", 0.6943, 0.4731, 0.9946], ["S", 0.6949, 0.4737, 0.1257], ["W", 0.0284, 0.3075, 0.0591], ["S", 0.6942, 0.9738, 0.9937], ["S", 0.6961, 0.974, 0.125], ["Ti", 0.1566, 0.6305, 0.3394], ["O", 0.1886, 0.6828, 0.597], ["N", 0.5567, 0.9005, 0.8207], ["O", 0.9477, 0.2292, 0.6671], ["Ti", 0.8721, 0.5609, 0.7139], ["N", 0.1822, 0.5567, 0.711], ["Ti", 0.1782, 0.0119, 0.8163], ["N", 0.4918, 0.2784, 0.4503], ["O", 0.9336, 0.4127, 0.4145], ["Ti", 0.9281, 0.0839, 0.7255], ["O", 0.0298, 0.4844, 0.299], ["Ti", 0.2051, 0.0429, 0.6737], ["O", 0.8441, 0.7636, 0.5802], ["O", 0.2389, 0.5565, 0.3857], ["O", 0.7344, 0.9554, 0.7127], ["Ti", 0.4298, 0.3607, 0.6512], ["N", 0.277, 0.1537, 0.7535], ["O", 0.2807, 0.2407, 0.5424], ["Ti", 0.3098, 0.416, 0.3557], ["O", 0.593, 0.045, 0.3935], ["Ti", 0.2019, 0.8431, 0.4606], ["Ti", 0.5499, 0.3726, 0.379], ["O", 0.9503, 0.5069, 0.7744], ["O", 0.1865, 0.1904, 0.8478], ["O", 0.971, 0.0589, 0.5728], ["O", 0.5216, 0.5321, 0.368], ["O", 0.5199, 0.7388, 0.4218], ["O", 0.8517, 0.1142, 0.4319], ["Ti", 0.6968, 0.8793, 0.7934], ["Ti", 0.0376, 0.3171, 0.3002], ["Ti", 0.1154, 0.5203, 0.5628], ["Ti", 0.8171, 0.2662, 0.6361], ["O", 0.0447, 0.9251, 0.884], ["O", 0.2537, 0.9187, 0.7014], ["O", 0.0018, 0.7433, 0.4833], ["N", 0.4253, 0.8999, 0.6119], ["O", 0.5247, 0.5008, 0.6006], ["O", 0.7646, 0.5727, 0.3981], ["O", 0.8135, 0.4965, 0.4986], ["O", 0.8861, 0.0452, 0.7969], ["O", 0.2406, 0.7293, 0.8047], ["O", 0.0987, 0.2716, 0.7492], ["O", 0.2071, 0.229, 0.6483], ["Ti", 0.1322, 0.23, 0.5762], ["O", 0.8139, 0.3918, 0.6808], ["Ti", 0.7657, 0.3313, 0.5287], ["O", 0.7679, 0.5676, 0.7881], ["O", 0.17, 0.1136, 0.4294], ["Ti", 0.351, 0.6191, 0.4635], ["O", 0.0923, 0.704, 0.3957], ["Ti", 0.8271, 0.4527, 0.8377], ["O", 0.4897, 0.0544, 0.525], ["O", 0.6633, 0.935, 0.5001], ["O", 0.3447, 0.8046, 0.4809], ["Ti", 0.4818, 0.8517, 0.5426], ["O", 0.9413, 0.9612, 0.4802], ["N", 0.0532, 0.9847, 0.3423], ["O", 0.5778, 0.6854, 0.7576], ["O", 0.657, 0.3021, 0.8338], ["Ti", 0.5084, 0.1139, 0.4522], ["Ti", 0.6674, 0.6791, 0.4131], ["O", 0.7038, 0.228, 0.4636], ["O", 0.1988, 0.9589, 0.5128], ["O", 0.9291, 0.4201, 0.5793], ["O", 0.3189, 0.0275, 0.2926], ["O", 0.0438, 0.2647, 0.5057], ["Ti", 0.863, 0.0838, 0.5148], ["Ti", 0.2793, 0.3123, 0.7837], ["N", 0.3004, 0.4225, 0.4493], ["Ti", 0.4782, 0.196, 0.7925], ["N", 0.0893, 0.2697, 0.3735], ["Ti", 0.0861, 0.3695, 0.4361], ["O", 0.7703, 0.657, 0.6922], ["Ti", 0.9808, 0.0441, 0.4026], ["O", 0.8783, 0.602, 0.8842], ["O", 0.2796, 0.7682, 0.296], ["N", 0.4198, 0.7997, 0.712], ["O", 0.1748, 0.415, 0.6026], ["O", 0.6454, 0.2896, 0.5856], ["O", 0.8432, 0.2028, 0.3237], ["O", 0.6201, 0.8244, 0.6041], ["O", 0.6424, 0.1052, 0.652], ["O", 0.6577, 0.3026, 0.3528], ["Ti", 0.6614, 0.9294, 0.4204], ["O", 0.1037, 0.9327, 0.6121], ["Ti", 0.3813, 0.6184, 0.7432], ["O", 0.5217, 0.0928, 0.7502], ["Ti", 0.007, 0.8864, 0.5337], ["Ti", 0.234, 0.7526, 0.67], ["Ti", 0.6108, 0.6671, 0.5614], ["O", 0.6621, 0.6564, 0.4897], ["O", 0.4743, 0.3932, 0.8018], ["N", 0.3624, 0.4525, 0.7061], ["Ti", 0.9103, 0.5776, 0.4352], ["N", 0.0178, 0.697, 0.6744], ["Ti", 0.3123, 0.2622, 0.467], ["N", 0.9965, 0.4206, 0.8628], ["Ti", 0.1605, 0.3845, 0.6848], ["Ti", 0.9244, 0.7961, 0.6528], ["O", 0.0319, 0.8394, 0.79], ["Ti", 0.604, 0.5313, 0.7521], ["Ti", 0.5727, 0.9063, 0.6621], ["O", 0.2414, 0.4245, 0.2902], ["O", 0.1488, 0.5448, 0.4877], ["O", 0.3207, 0.9905, 0.4116], ["O", 0.0109, 0.2037, 0.2404], ["Ti", 0.2507, 0.0714, 0.3557], ["Ti", 0.9005, 0.7583, 0.8455], ["O", 0.7969, 0.1705, 0.5595], ["O", 0.5646, 0.3871, 0.7009], ["N", 0.3627, 0.2711, 0.3502], ["N", 0.7794, 0.8666, 0.3901], ["Ti", 0.4183, 0.9125, 0.7856], ["N", 0.4361, 0.6597, 0.5339], ["O", 0.3877, 0.1609, 0.637], ["N", 0.3506, 0.0295, 0.8315], ["Ti", 0.1335, 0.5488, 0.7972], ["O", 0.755, 0.7867, 0.8441], ["O", 0.0004, 0.9739, 0.6985], ["O", 0.2838, 0.5074, 0.8057], ["Ti", 0.4988, 0.1007, 0.6033], ["Ti", 0.768, 0.235, 0.3816], ["H", 0.0955, 0.2168, 0.2226], ["H", 0.4049, 0.0925, 0.274], ["H", 0.9985, 0.9304, 0.3079], ["H", 0.3044, 0.8678, 0.2928], ["H", 0.0317, 0.4483, 0.9026], ["H", 0.9703, 0.3177, 0.8583], ["H", 0.0986, 0.1667, 0.8657], ["H", 0.0808, 0.9375, 0.9217]]}, "definitions": "The barrier for holes is the channel's valence edge less the insulator's, and that for electrons is the insulator's conduction edge less the channel's. By our own rule, the glass's valence edge passes over one filled level for every 20 anions, which in oxides usually puts it 0.2 to 0.7 eV under the highest, and with nitrogen can put it further. Its conduction edge passes over up to as many empty levels that are spread over fewer than ten atoms.", "run_times": ["r²SCAN and HSE06 on the channel in our DFT code, 2 runs (3 to 12 atoms): 22 to 28 s each on 16 vCPUs (AMD EPYC, Intel Xeon).", "melt, quench and vibrations of the glass with PET-MAD, 6 runs (107 atoms): 2,569 to 3,257 s each on 4 vCPUs (AMD EPYC).", "r²SCAN relaxation of the glass in our DFT code, 6 runs (107 atoms): 249 to 757 s each on 16 vCPUs (AMD EPYC).", "levels of the glass in our DFT code, once with HSE06 and twice with dielectric-dependent PBE0, 6 runs (107 atoms): 299 to 1,063 s each on 16 vCPUs (AMD EPYC, Intel Xeon).", "melt and quench of the film with PET-MAD, 16 runs (130 atoms): 1,856 to 2,684 s each on 4 vCPUs (AMD EPYC).", "relaxation of the sheet on the film with PET-MAD and D3, 16 runs (166 atoms): 508 to 703 s each on 4 vCPUs (AMD EPYC).", "r²SCAN+rVV10 relaxation of the stack in our DFT code, 16 runs (166 atoms): 76 to 157 s each on 16 vCPUs (AMD EPYC, Intel Xeon)."]}